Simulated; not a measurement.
{"formula": "SnP2Se3S3", "space_group": "R3", "property": "infrared spectrum", "method": {"name": "r²SCAN+rVV10, from the harmonic vibrations at Γ and the Born charges, with the response to a field in r²SCAN", "program": "dft", "known_error": "In our tests of r²SCAN on 200 measured infrared and Raman lines of 41 crystals, half of the frequencies were within 1.6% and nine in ten within 7%, soft ones worst, but no intensity was compared with a measurement."}, "notes": ["By symmetry, the optical modes are 8A + 8E, seen in both Raman and infrared spectra.", "Only a few kinds of bond are examined in naming a mode's motion, so it may also stretch others.", "The lines are at their harmonic, transverse frequencies. Stability away from Γ wasn't calculated. Intensities are areas, averaged over directions and for a mole of the formula as it's written. A relative one has the largest as 100. Brackets give the direction of the field that is absorbed. Only the main shares of the kinetic energy are given.", "The values leave out spin–orbit coupling."], "caution": "The crystal's structure or ground state is in some doubt; see the notes after the results.", "structure": {"cell": {"a": 6.201, "c": 19.851}, "sites": [["Sn", "3a", 0, 0, 0], ["P", "3a", 0, 0, 0.2784], ["P", "3a", 0, 0, 0.3908], ["Se", "9b", 0.002, 0.3275, 0.7542], ["S", "9b", 0.0284, 0.6873, 0.917]], "relaxed_in": "r²SCAN+rVV10", "starting_structure": "a calculated one, made by putting other elements into a structure from the Materials Project or the Crystallography Open Database and relaxing it with the learned potential PET-OMat"}, "values": {"infrared_active_lines": 16, "strongest_line_cm-1": 543, "its_intensity_km_per_mol": 1087, "total_intensity_km_per_mol": 2619, "highest_polar_longitudinal_frequency_cm-1": 558, "lines": [{"frequency_cm-1": 66, "symmetry": "E (⊥ c)", "relative_intensity": 2, "raman_active": true, "kinetic_energy": "Se 77%", "motion": "turns P₂Se₃S₃ groups"}, {"frequency_cm-1": 80, "symmetry": "A (∥ c)", "relative_intensity": 0, "raman_active": true, "kinetic_energy": "Se 79%, Sn 15%", "motion": "turns P₂Se₃S₃ groups"}, {"frequency_cm-1": 111, "symmetry": "E (⊥ c)", "relative_intensity": 16, "raman_active": true, "kinetic_energy": "S 56%, Se 27%", "motion": "bends P₂Se₃S₃ groups"}, {"frequency_cm-1": 112, "symmetry": "A (∥ c)", "relative_intensity": 0, "raman_active": true, "kinetic_energy": "S 58%, Se 20%", "motion": "bends P₂Se₃S₃ groups"}, {"frequency_cm-1": 131, "symmetry": "E (⊥ c)", "relative_intensity": 13, "raman_active": true, "kinetic_energy": "Sn 41%, Se 41%"}, {"frequency_cm-1": 148, "symmetry": "A (∥ c)", "relative_intensity": 0, "raman_active": true, "kinetic_energy": "S 38%, P 24%, Sn 20%"}, {"frequency_cm-1": 167, "symmetry": "E (⊥ c)", "relative_intensity": 16, "raman_active": true, "kinetic_energy": "Se 69%, S 21%", "motion": "bends P₂Se₃S₃ groups"}, {"frequency_cm-1": 188, "symmetry": "A (∥ c)", "relative_intensity": 0, "raman_active": true, "kinetic_energy": "Se 62%, S 21%", "motion": "bends P₂Se₃S₃ groups"}, {"frequency_cm-1": 195, "symmetry": "E (⊥ c)", "relative_intensity": 14, "raman_active": true, "kinetic_energy": "S 54%, Se 20%, P 16%", "motion": "bends P₂Se₃S₃ groups"}, {"frequency_cm-1": 236, "symmetry": "A (∥ c)", "relative_intensity": 1, "raman_active": true, "kinetic_energy": "Se 63%, S 22%"}, {"frequency_cm-1": 270, "symmetry": "E (⊥ c)", "relative_intensity": 16, "raman_active": true, "kinetic_energy": "S 89%", "motion": "bends P₂Se₃S₃ groups"}, {"frequency_cm-1": 323, "symmetry": "A (∥ c)", "relative_intensity": 7, "raman_active": true, "kinetic_energy": "S 57%, P 24%", "motion": "stretches Sn–S"}, {"frequency_cm-1": 399, "symmetry": "A (∥ c)", "relative_intensity": 2, "raman_active": true, "kinetic_energy": "S 56%, P 39%"}, {"frequency_cm-1": 451, "symmetry": "E (⊥ c)", "relative_intensity": 51, "raman_active": true, "kinetic_energy": "P 81%, Se 18%", "motion": "stretches P–Se antisymmetrically"}, {"frequency_cm-1": 516, "symmetry": "A (∥ c)", "relative_intensity": 1, "raman_active": true, "kinetic_energy": "P 76%, S 23%"}, {"frequency_cm-1": 543, "symmetry": "E (⊥ c)", "relative_intensity": 100, "raman_active": true, "kinetic_energy": "P 62%, S 38%", "motion": "stretches P–S antisymmetrically"}]}, "ground_state": {"method": "r²SCAN+rVV10", "program": "dft", "energy_above_hull_meV_per_atom": 8, "magnetic_order": "none"}, "notes_on_the_results": {"notes": ["The Born charges, as means over directions and each element's atoms, are 4.05 for Sn, 2.07 for P, −1.25 for Se and −1.48 for S. A line's dipole needn't follow from the mean Born charges, since their principal values run from 2.61 to 4.77 for Sn, from 0.41 to 3.05 for P, from −2.22 to −0.37 for Se and from −2.65 to −0.70 for S.", "The remaining notes are on the crystal's structure and ground state.", "At its size, the gap in r²SCAN+rVV10 is typically 20 to 40% too narrow, by our tests, and can be under half the real one."]}, "run_times": {"this_property": ["r²SCAN+rVV10 finite-difference Γ-point phonons with their ground state (9 atoms, 100 k-points): 84 s on 16 vCPUs (AMD EPYC).", "r²SCAN DFPT permittivity and Born charges with their ground state (9 atoms, 100 k-points, further k-points of its own for the field's response): 6.2 min on 4 vCPUs (AMD EPYC 7R32).", "Together these used 47 vCPU-minutes."]}}